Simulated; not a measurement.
{"formula": "Cu2In2SeS3", "space_group": "C2", "property": "quasiparticle band gap", "method": {"name": "G₀W₀ from HSE06 with the DFT code's correction for the incomplete basis, without phonons or spin–orbit coupling, but for the values that name the coupling", "program": "The DFT code, with the basis correction from", "known_error": "In our tests on 40 compounds of Cu, G₀W₀ from HSE06 with the basis correction and the self-energy's diagonal alone missed 27 measured band gaps by 0.2 eV on average (by 5% in the median) and by 0.9 at worst, and was too wide in 20 and too narrow in 7. It lay from 0.15 eV above to 0.96 eV above the 13 measured optical gaps, which excitons can lower, and differed from them by 14% in the median. Spin–orbit coupling was included in 1 of those tests."}, "notes": ["For the gap with spin–orbit coupling, each band edge is moved as the coupling moves it in r²SCAN."], "values": {"band_gap_eV": 1.35, "gap_type": "direct", "valence_top_at": "Γ", "conduction_bottom_at": "Γ", "least_direct_gap_eV": 1.35, "numerical_error_eV": 0.25, "quasiparticle_weight_at_valence_top": 0.75, "quasiparticle_weight_at_conduction_bottom": 0.8, "gap_between_the_same_states_in_HSE06_eV": 1.09, "gap_between_the_same_states_with_bare_exchange_eV": 8.2, "band_gap_with_spin_orbit_eV": 1.35, "least_direct_gap_with_spin_orbit_eV": 1.35}, "measured": ["Measured on CuInSe0.5S1.5 (alloy, I-42d): band gap 1.33 eV (film, 295 K, optical transmission).", "Measured on CuInS1.5Se0.5 (alloy, I-42d): band gap 1.3 eV (film, spray pyrolysis)."], "structure": {"cell": {"a": 12.565, "b": 5.593, "c": 5.586, "beta": 116.28}, "sites": [["Cu", "4c", 0.1324, 0, 0.3984], ["In", "4c", 0.1263, 0.4805, 0.8717], ["Se", "2a", 0, 0.7727, 0], ["S", "2b", 0, 0.2086, 0.5], ["S", "4c", 0.25, 0.7368, 0.7243]], "relaxed_in": "r²SCAN", "starting_structure": "a calculated one from the Open Quantum Materials Database"}, "ground_state": {"method": "r²SCAN", "program": "dft", "energy_above_hull_meV_per_atom": 3, "band_gap_eV": 0.29, "magnetic_order": "none"}, "notes_on_the_results": {"notes": ["On 96 k-points, with the screening and the empty bands cut off at 100 eV, G₀W₀'s gap is an unconverged 0.91 eV between the final edge states. Extrapolating the mesh, from 32 and 96 points, changes that by +0.03 eV. The DFT code's own correction for the incomplete basis, taken from two further runs on that finer mesh, one without it and one with it and with the program's own choice of bands and screening cutoff, changes it by +0.42 eV. The numerical error is about ±0.25 eV, mostly from the basis. The basis's share of that error isn't measured for this crystal, but is taken as 40% of the correction, and at least 0.25 eV.", "The compact d levels of Cu converge very slowly with the basis in GW, so where they form a band edge, the gap rests on the DFT code's correction for that basis, and may be off by a few tenths of an eV.", "Spin–orbit coupling changes r²SCAN's gap by under 0.02 eV.", "With the coupling, r²SCAN's least direct gap is 0.28 eV. Its bands are taken not to be inverted, since the states on the gap's two sides don't exchange their weights on the elements.", "As is usual, this G₀W₀ takes only the self-energy's diagonal, and linearises the quasiparticle equation. The weights Z are from the runs without the basis correction.", "The DFT code gives the quasiparticle levels and their correction for the basis, and our own scripts extrapolate them in k-points and interpolate them onto a denser mesh of k-points."]}, "run_times": {"this_property": ["G₀W₀@HSE06 quasiparticle energies with their ground state (8 atoms, 32 k-points, 449 bands, 100 eV screening cutoff): 48 s on 16 vCPUs (AMD EPYC).", "G₀W₀@HSE06 quasiparticle energies with their ground state (8 atoms, 96 k-points, 449 bands, 100 eV screening cutoff): 2.8 min on 60 vCPUs (Intel Xeon).", "r²SCAN single point with band energies, 2 runs (8 atoms): 16 s (96 k-points, bands at 9 k-points) and 20 s (128 k-points, bands at 35 k-points) on 4 vCPUs (AMD EPYC).", "G₀W₀@HSE06 quasiparticle energies without the basis correction, with their ground state (8 atoms, 96 k-points, 449 bands, 100 eV screening cutoff): 5.2 min on 4 vCPUs (Intel Xeon).", "G₀W₀@HSE06 quasiparticle energies with the basis correction, with their ground state (8 atoms, 96 k-points, 282 bands, 100 eV screening cutoff): 5.2 min on 4 vCPUs (Intel Xeon).", "r²SCAN+SOC single point with band energies, 2 runs (8 atoms, 96 k-points): 19 s (bands at 9 k-points) and 33 s (with a search for the band edges over many further k-points) on 16 vCPUs (AMD EPYC).", "Together these used 3.9 vCPU-hours."]}}